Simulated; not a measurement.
{"formula": "BaAgAu2Si", "space_group": "P4/mmm", "property": "relaxed structure and formation energy", "method": {"name": "r²SCAN", "program": "dft", "known_error": "On alloys and other crystals with few anions or none in our tests, it missed measured formation enthalpies by 0.05 eV per atom and volumes by 1.5% on average. Its competing phases and elements may have used any of our builds. Put on one zero, their energies agreed within 0.13 meV per atom in nine of ten, but about one magnetic run in fifty ended in another state."}, "notes": ["A learned potential took the relaxation's first steps, and DFT finished it. No distortion of lower symmetry was looked for, except any that an order of spins or orbitals brings, so the crystal may be unstable against one.", "The values with spin–orbit coupling rest on a further run, with no atom moved. All the others leave it out.", "The hull is built from a list of measured and predicted phases of these elements, in the same method. Most of those were relaxed by a learned potential and then loosely by DFT, which in a few left the potential's cell as it was.", "In our tests the cohesive energies of 22 transition metals missed by 0.4 eV per atom on average, and a compound carries its elements' errors in proportion.", "The states at the Fermi level are averaged over about 0.1 eV.", "The formation energy is relative to bcc Ba, fcc Ag, fcc Au and diamond Si.", "Our list of phases has no other structure of this formula, so none was compared."], "values": {"formation_energy_eV_per_atom": -0.387, "energy_above_hull_meV_per_atom": 133, "cohesive_energy_eV_per_atom": 3.67, "band_gap_eV": 0.0, "states_at_fermi_level_per_eV_per_atom": 0.31, "unenhanced_sommerfeld_coefficient_mJ_per_K2_per_mol_of_atoms": 0.72, "density_g_per_cm3": 9.09, "volume_Å3_per_atom": 24.39, "magnetic_order": "none", "formation_energy_with_spin_orbit_eV_per_atom": -0.378, "band_gap_with_spin_orbit_eV": 0.0, "states_at_fermi_level_with_spin_orbit_per_eV_per_atom": 0.33, "dimensions_of_bonding": 3, "is_polar": false, "nearest_neighbours_Å": {"Ag–Si": 2.45, "Au–Si": 2.5, "Ba–Au": 3.5}, "neighbours": {"Ba": "8 Au at 3.50 Å and 4 Ag at 3.53 Å [cuboctahedron]", "Ag": "2 Si at 2.45 Å (180° apart), 8 Au at 3.50 Å and 4 Ba at 3.53 Å", "Au": "2 Si at 2.50 Å (180° apart), 4 Ba at 3.50 Å and 4 Ag at 3.50 Å", "Si": "2 Ag at 2.45 Å and 4 Au at 2.50 Å"}, "shortest_distances_of_other_pairs_Å": {"Au–Au": 3.53}, "lowest_mixture_of_other_formulas": [{"formula": "BaAu3Si", "space_group": "P4/nmm", "share_of_atoms": 0.5, "formation_energy_eV_per_atom": -0.612, "structure_is_from": "OQMD"}, {"formula": "Ba2AuSi3", "space_group": "Fddd", "share_of_atoms": 0.2, "formation_energy_eV_per_atom": -0.658, "structure_is_by_analogy": true}, {"formula": "Ag", "share_of_atoms": 0.2}, {"formula": "BaAu2", "space_group": "P6/mmm", "share_of_atoms": 0.1, "formation_energy_eV_per_atom": -0.816, "structure_is_from": "the Materials Project"}], "energy_above_that_mixture_meV_per_atom": 133}, "structure": {"cell": {"a": 4.992, "c": 4.894}, "sites": [["Ba", "1a", 0, 0, 0], ["Ag", "1c", 0.5, 0.5, 0], ["Au", "2e", 0, 0.5, 0.5], ["Si", "1d", 0.5, 0.5, 0.5]], "relaxed_in": "r²SCAN", "before_relaxation": {"source": "a calculated one from the Alexandria database", "space_group": "P4/mmm", "cell": {"a": 5.05, "c": 4.924}, "sites": [["Ba", "1a", 0, 0, 0], ["Ag", "1c", 0.5, 0.5, 0], ["Au", "2e", 0, 0.5, 0.5], ["Si", "1d", 0.5, 0.5, 0.5]]}}, "notes_on_the_results": {"notes": ["No lower state came from starting with parallel spins."]}, "run_times": {"relaxation_and_ground_state": ["The learned potential PET-MAD, first guess at the structure, which DFT may not use (5 atoms): 10 s on 4 vCPUs (AMD EPYC).", "r²SCAN single point, 5 runs (5 atoms): from 9 s (5×5×5 k-mesh, spin-polarised) to 19 s (686 k-points) on 4 vCPUs (Intel Xeon), summing to 66 s.", "r²SCAN relaxation (5 atoms, 320 k-points, 4 steps): 21 s on 4 vCPUs (Intel Xeon).", "r²SCAN single point with band energies (5 atoms, 360 k-points, bands at 186 k-points): 17 s on 4 vCPUs (Intel Xeon).", "r²SCAN single point with density of states (5 atoms, 192 k-points, 1,536-point k-mesh for the density of states): 17 s on 4 vCPUs (Intel Xeon).", "r²SCAN+SOC single point with density of states (5 atoms, 192 k-points, 1,536-point k-mesh for the density of states): 21 s on 16 vCPUs (Intel Xeon).", "Together these used 14 vCPU-minutes."]}}